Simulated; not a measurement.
{"formula": "Tl2O", "space_group": "R-3m", "property": "lattice thermal conductivity", "of": {"temperature_K": 600}, "method": {"name": "the phonons' Boltzmann equation with three-phonon, four-phonon and isotope scattering, and wave-like tunnelling between branches, on forces from r²SCAN+rVV10", "program": "The DFT code, phono3py 4.13 and FourPhonon 1.3, with our own scripts for the force constants", "known_error": "In our tests near 300 K, some in PBEsol, crystals that were too anharmonic for this method or had imaginary modes came out at 0.3 to 4 times the measured value."}, "notes": ["An element's sites are numbered in the order in which the structure lists them.", "Wavevectors q are in the reciprocal axes of the conventional cell.", "The vibrations are calculated without spin–orbit coupling, which can shift them with such heavy atoms.", "The remaining notes are on the crystal's structure and ground state.", "With spin–orbit coupling a gap in r²SCAN+rVV10 is usually too narrow, so it needn't be nearer the real one than the gap without."], "caution": "Some of these results are doubtful; see the notes after them.", "structure": {"cell": {"a": 3.502, "c": 38.315}, "sites": [["Tl", "6c", 0, 0, 0.1225], ["Tl", "6c", 0, 0, 0.2897], ["O", "6c", 0, 0, 0.4165]], "relaxed_in": "r²SCAN+rVV10", "starting_structure": "a measured one from the Crystallography Open Database"}, "values": {"conductivity_W_per_m_K": null}, "ground_state": {"method": "r²SCAN+rVV10", "program": "dft", "energy_above_hull_meV_per_atom": 0, "magnetic_order": "none"}, "notes_on_the_results": {"notes": ["The conductivity isn't settled, since in displacements as large as thermal motion's at 600 K the cubic forces are 40.6% of the harmonic ones, and we trust force constants of the lattice at rest only up to 30%. The fitted force constants give no imaginary phonon.", "Its phonons' widths are on average 32.3% of their frequencies, counting none as over 100%, where we trust this perturbation theory only up to 8%. Much of the heat would pass by tunnelling between modes, which this method overestimates in a crystal of weakly bound layers, chains or molecules. The solution itself came to 0.77 W/(m K), as a mean over directions. That and the figures below may be far off, and count as no values. In our tests, crystals that were too anharmonic mostly came out at 0.4 to 0.9 times their measured conductivities, but CuI at 4 times. The force constants were fitted to the forces in 124 randomly displaced supercells, with Born charges found by perturbation theory with r²SCAN.", "By direction, the solution came to 0.95 W/(m K) in the plane of a and b, and 0.41 along c. The lowest isn't settled, since much of it is tunnelling between modes, which this method overestimates across weakly bound layers or chains.", "The heat capacity is 1.81 MJ/(m³ K). In displacements as large as classical thermal motion's, the cubic forces are 41% of the harmonic ones. The strongest bonds set that figure, which says little of a loosely held atom. Over all the modes, most of which carry little heat, the phonons' widths are on average 32.3% of their frequencies. Four-phonon collisions make 19% of the scattering of those that carry the heat.", "Half of the heat is carried by phonons below 31 cm⁻¹, and nine tenths below 77, in a spectrum that reaches 407 and whose widest gap runs from 112 to 150. Half is carried by free paths of over 4.6 nm, in modes that hold 3.1% of the heat capacity. Half is carried by phonons that are faster than 1.2 km/s, and half by those that live longer than 3.6 ps. These medians follow whichever modes still carry the heat, so more scattering can raise them.", "By frequency, in steps of 50 cm⁻¹ from zero, the shares of the heat are 74, 17, 0, 2, 2 and 2%, with 3% above 300. By branch, counted from the lowest at each wavevector, the first 6 carry 18, 15, 17, 9, 10 and 6%, and the other 12 together 24%.", "These are the 8 modes with the largest shares of the heat on this mesh of 2,025 wavevectors, each with its number of equivalent wavevectors, its frequency, speed and lifetime, and their joint share: branch 3 at q = (0, 0, 1/3), ×2, 5 cm⁻¹, 1.8 km/s, 300 ps, 3.2%; branch 3 at q = (1/15, 0, 0), ×6, 18 cm⁻¹, 2.4 km/s, 12 ps, 2.2%; branch 3 at q = (0, 1/15, 1/3), ×6, 18 cm⁻¹, 2.3 km/s, 13 ps, 2.0%; branch 3 at q = (1/15, 0, 1/3), ×6, 19 cm⁻¹, 2.3 km/s, 10 ps, 1.6%; branch 1 at q = (1/15, 0, 0), ×6, 8 cm⁻¹, 1.1 km/s, 37 ps, 1.4%; branch 4 at q = (0, 1/15, 2/3), ×6, 19 cm⁻¹, 2.1 km/s, 14 ps, 1.3%; branch 2 at q = (1/15, 0, 1/3), ×6, 8 cm⁻¹, 1.2 km/s, 28 ps, 1.1%; branch 2 at q = (1/15, 0, 0), ×6, 9 cm⁻¹, 1.3 km/s, 20 ps, 1.1%. The modes nearest Γ also stand for the longer waves that the mesh misses, so their shares, and those of the lowest frequencies, depend on the mesh. The four-phonon rates are sampled at random, so the lifetime and share of a mode that is scattered mostly that way can be far off.", "It would be 21% higher without four-phonon scattering, the same with one isotope of each element, and 1% lower by relaxation times, which treat every collision as resisting the flow. Tunnelling between modes gives 20% of it, or 0.16 W/(m K), which is left out of the shares of the heat above. Our own correction for the longest sound waves, which phono3py's mesh samples poorly, gives 3% of the conductivity. In grains of 100 nm, whose walls scatter every phonon, it is 0.70 W/(m K), or 91% as much. That includes 0.16 W/(m K) of tunnelling, which was calculated again with the walls' scattering added to the modes' widths. Of the heat in those grains, tunnelling aside, half is carried below 34 cm⁻¹ and nine tenths below 98, and the lowest three branches carry 47%. Tunnelling isn't calculated again for the mean values without four-phonon scattering and with one isotope of each element, but is held at 0.16 W/(m K).", "By the fitted force constants, the lowest optical mode at Γ is 18 cm⁻¹, moving the atoms mostly perpendicular to c, with 96% of its kinetic energy on Tl (51% on Tl1 and 46% on Tl2); and the lowest mode of the waves that double the cell, at q = (0, 0, 3/2), is 12 cm⁻¹, moving the atoms mostly perpendicular to c, with 96% of its kinetic energy on Tl (54% on Tl2 and 42% on Tl1). Under 40 cm⁻¹ the fit can be off by tens of cm⁻¹, and can hide a weak instability. A mode can be low because its atoms are heavy, so these shares needn't show which atom is held most loosely.", "At 600 K its phonons are strongly damped. Heat then also shifts their frequencies, which is left out, and can change the value by a third or more.", "A separate calculation of its harmonic spectrum, by frozen waves, found no imaginary mode at its own wavevectors.", "The remaining notes are on the crystal's structure and ground state.", "At its size, the gap in r²SCAN+rVV10 is typically 20 to 40% too narrow, by our tests, and can be under half the real one."]}, "run_times": {"this_property": ["Drawing of randomly displaced supercells: 1 s on 4 vCPUs (AMD EPYC).", "r²SCAN+rVV10 single point, 98 runs: from 7 s (18 atoms, 32 k-points) to 17 s (30 atoms, 20 k-points) on 16 vCPUs (AMD EPYC), summing to 17 min.", "r²SCAN+rVV10 single point, 30 runs (18 atoms): from 12 s to 16 s (both of those: 18 k-points) on 4 vCPUs (AMD EPYC), summing to 7.1 min.", "r²SCAN DFPT permittivity and Born charges with their ground state (6 atoms, 196 k-points, 1,323-point k-mesh for the density and further k-points of its own for the field's response): 42 s on 16 vCPUs (AMD EPYC).", "phono3py and FourPhonon, phonon Boltzmann transport with three-phonon scattering and randomly sampled four-phonon processes, after a fit of force constants to given forces (6 atoms, 2,025 three-phonon q-points): 2.9 min on 16 vCPUs (AMD EPYC).", "Together these used 5.9 vCPU-hours."]}}